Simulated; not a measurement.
{"what": "The passage of one Ga atom through monolayer 1H-MoSe₂ with a vacancy of one Mo and all its six Se neighbours.", "series": ["Metals through monolayer 1H-MoSe₂ with a vacancy of one Mo and all its six Se neighbours (the metal changes)", "Ga through openings in monolayer 1H-MoSe₂ (the opening changes)"], "method": "Plane-wave PAW DFT in our DFT code, with a smooth cutoff about 450 eV, Gaussian smearing of 0.01 eV, a dipole correction and a search for lower electronic states at each minimum and top. Structures, and every value that names no other method, are from r²SCAN+rVV10 on Γ alone, at its own lattice constant. The values of HSE06+rVV10, rev-vdW-DF2, RPBE are single points at those structures, and not their own minima or saddles. HSE06's rVV10 has our DFT code's own fitted damping. RPBE has no dispersion. Each value under energies includes the change that r²SCAN+rVV10 gave on a Γ-centred 3×3 k-mesh. The periodic cell is neutral, with one guest, and the sheet free-standing, with no substrate, metal film or field. Energies are static, with no zero-point or thermal terms, and with collinear spin and no spin–orbit coupling.", "search": "The learned potential PET-MAD-S 1.6 proposed the structures: it dropped the atom on up to ten spots of each face (or of one, where they're alike) and put it at 16 random places in the sheet, all within 3.9 Å of the defect's middle. The minima and tops given here were then relaxed in r²SCAN+rVV10, with every atom free and the cell fixed, the tops by a climbing elastic band. The atom was also dropped into the widest channel in r²SCAN+rVV10 itself. The path is the lowest over all those hops, which may be joined through copies by symmetry. Hops that looked far lower than the highest weren't climbed. No path was tried on which the atom stays behind in place of one of the sheet's, so a lower route may exist.", "lab_check": "The barriers are unchecked, as we found no measured one for a metal's passage through a known opening. Against related measurements, mostly on supported sheets or bulk crystals, r²SCAN+rVV10 missed two of our marks. Taking a top under the free atom's energy plus 0.3 eV as passable, it gave 4 of 5 reported outcomes (3 of them inferred with DFT's help), but not the only one that was blocked, Au at bilayer silica. For K on graphene it gave a binding 46% (0.46 eV) stronger, and a height just over 7% lower, than those on graphite, against marks of 25% and 7%. It met our marks on 6 bond lengths in graphene's holes (1.2% off on average; 4 are EXAFS fits of N-doped carbon powders) and on adatoms' sites and magnetism (5 of 6 right, but not Co's site).", "known_errors": "The search can miss a lower path or minimum. A second one, with other random starts and twice the effort, moved 5 of 58 random cases' barriers by over 0.1 eV: one down by 0.4 eV (53%), and four up by 8 to 14%. Another learned potential led DFT to a barrier over 0.1 eV lower in 2 of 27 (by 4 to 5%), and to such a deeper minimum in 1 of 28 (by 7% of its binding). Cells about twice as large moved 10 barriers by 0.05 eV on average (1.5% of their mean, but 45% of the smallest), and their binding energies by up to 7%, though the cases that depend most on the k-mesh weren't among them. In 4 cases VASP, on the same structures, differed by up to 0.02 eV in the barrier (at most 8%) and up to 0.13 eV in the binding energy (29% of that one).", "definitions": "A minimum counts if the guest has pulled none of the sheet's atoms from its place and lies within 4.7 Å of the defect's axis, or else only where no other was found. A landing is the lowest such one that an atom dropped from that side relaxed into, which can lie within the sheet, or at which the proposed paths stopped at over 2.2 Å from the middle on that side, if the way from there has the same top. A barrier is the path's top over that landing, so it leaves out the energy to get away again afterwards. The binding energy is the free atom's and the empty sheet's, less that of the deepest minimum that counts, which needn't lie on the path. A height is over the sheet's middle plane, as that lies about the atom. The solid metal is α-Ga.", "empty_sheet": {"cell": "Mo26Se48", "unstrained_lattice_constant_A": 3.304, "faces_are_alike": true, "widest_straight_channel_radius_to_the_nuclei_A": 3.23, "cell_moment_muB": {"r²SCAN+rVV10": 4.0, "HSE06+rVV10": 4.0, "rev-vdW-DF2": 0.01, "RPBE": 4.0}, "highest_filled_and_lowest_empty_level_from_the_upper_vacuum_eV": {"r²SCAN+rVV10": [-5.34, -5.01], "HSE06+rVV10": [-5.64, -4.82]}, "about": "This is the lowest form that was found from starts near the plain cut. One whose atoms have hopped to other sites could be lower.", "largest_move_as_the_opening_relaxed_A": 0.41}, "free_atom_moment_muB": {"r²SCAN+rVV10": 1.0, "HSE06+rVV10": 1.0, "rev-vdW-DF2": 1.0, "RPBE": 1.0}, "outcome": "From above the atom relaxes as far as it does from below, so no barrier was found on the way in. What holds it back is the depth of its minimum. Another drop stopped further out, at a height of 2.6 Å and 2.4 eV higher in r²SCAN+rVV10, and the hop in from there wasn't climbed. In r²SCAN+rVV10 the opening holds the atom 4.2 eV more tightly than the perfect sheet does, so getting away costs more than passing.", "energies": {"barrier_from_above_eV": {"r²SCAN+rVV10": 0.0}, "binding_energy_eV": {"r²SCAN+rVV10": 5.5, "HSE06+rVV10": 5.4, "rev-vdW-DF2": 5.25, "RPBE": 4.82}, "deepest_minimum_over_the_solid_metal_eV": {"r²SCAN+rVV10": -2.47}, "deepest_minimum_over_an_adatom_on_the_perfect_sheet_eV": {"r²SCAN+rVV10": -4.25, "HSE06+rVV10": -4.05, "rev-vdW-DF2": -4.12, "RPBE": -4.24}}, "agreement": {"binding_energy": "The 4 functionals span 0.68 eV (12% of r²SCAN+rVV10's value), and agree on the sign."}, "landing_from_above": {"height_A": -0.0, "nearest_neighbours_A": {"Mo": [3.0, 3.0, 3.04, 3.04, 3.05, 3.05]}, "guest_hirshfeld_moment_muB": 0.03, "guest_bader_charge_e": -0.11, "largest_move_of_a_sheet_atom_A": 0.29, "cell_moment_muB": {"r²SCAN+rVV10": 1.0, "HSE06+rVV10": 1.0, "rev-vdW-DF2": 1.0, "RPBE": 1.0}, "highest_filled_and_lowest_empty_level_from_the_upper_vacuum_eV": {"r²SCAN+rVV10": [-5.45, -5.17], "HSE06+rVV10": [-5.71, -5.01]}}, "structures": {"about": "Cartesian positions in Å, from r²SCAN+rVV10, of the guest and of 24 of the sheet's atoms about its way.", "cell": [[14.866, 8.583, 0.0], [-14.866, 8.583, 0.0], [0.0, 0.0, 17.0]], "empty": ["Mo 3.23 -0.29 0.00", "Se 4.89 -0.98 1.68", "Se 4.89 -0.98 -1.68", "Se -2.96 1.71 1.56", "Se -2.96 1.71 -1.56", "Mo -1.33 2.95 0.00", "Se -1.60 4.72 1.68", "Se -1.60 4.72 -1.68", "Mo 1.36 2.97 0.00", "Se 2.98 1.72 1.58", "Se 2.98 1.72 -1.58", "Se 1.60 4.74 1.69", "Se 1.60 4.74 -1.69", "Mo -1.89 -2.66 0.00", "Se 0.00 -3.44 1.58", "Se 0.00 -3.44 -1.58", "Mo 1.86 -2.65 0.00", "Se 3.29 -3.75 1.69", "Se 3.29 -3.75 -1.68", "Se -3.30 -3.76 1.69", "Se -3.30 -3.76 -1.69", "Se -4.89 -0.98 1.68", "Se -4.89 -0.98 -1.68", "Mo -3.22 -0.32 0.00"], "landing_from_above": ["Ga -0.02 -0.01 0.00", "Mo 3.02 -0.14 0.00", "Se 4.79 -0.92 1.64", "Se 4.79 -0.92 -1.64", "Se -3.07 1.78 1.65", "Se -3.07 1.78 -1.65", "Mo -1.41 2.69 0.00", "Se -1.60 4.61 1.64", "Se -1.60 4.61 -1.64", "Mo 1.39 2.69 0.00", "Se 3.04 1.75 1.64", "Se 3.04 1.75 -1.64", "Se 1.60 4.60 1.64", "Se 1.60 4.60 -1.64", "Mo -1.61 -2.56 0.00", "Se 0.00 -3.54 1.65", "Se 0.00 -3.55 -1.65", "Mo 1.63 -2.57 0.00", "Se 3.19 -3.69 1.64", "Se 3.19 -3.69 -1.64", "Se -3.18 -3.68 1.63", "Se -3.18 -3.68 -1.63", "Se -4.78 -0.91 1.63", "Se -4.78 -0.91 -1.63", "Mo -3.03 -0.11 0.00"]}, "run_times": ["relaxation with r²SCAN+rVV10 in our DFT code (3 atoms): 7 s on 8 vCPUs (AMD EPYC).", "starting structures, relaxed by the learned potential PET-MAD-S 1.6 (74 atoms): 54 s on 4 vCPUs (AMD EPYC).", "r²SCAN+rVV10 relaxations in our DFT code, with searches for lower electronic states, 23 runs (74 to 75 atoms): 1,106 to 3,468 s each on 16 vCPUs (AMD EPYC, AMD EPYC 9755, Intel Xeon).", "a search for resting places and paths, by the learned potential PET-MAD-S 1.6 (75 atoms): 174 s on 8 vCPUs (AMD EPYC).", "single points in our DFT code, with searches for lower electronic states, by r²SCAN+rVV10, rev-vdW-DF2, RPBE, 3 runs (1 to 75 atoms): 396 to 2,829 s each on 16 vCPUs (AMD EPYC, AMD EPYC 9755).", "HSE06+rVV10 single point in our DFT code, started from r²SCAN+rVV10's, with searches for lower electronic states, 2 runs (74 to 75 atoms): 123 to 257 s each on one H100.", "HSE06+rVV10 single point in our DFT code, started from r²SCAN+rVV10's, with searches for lower electronic states (1 atoms): 32 s on one H200.", "r²SCAN+rVV10 relaxation of the solid metal in our DFT code (4 atoms): 25 s on 8 vCPUs (AMD EPYC)."]}